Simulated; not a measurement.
{"step": "IrCp(CO)2* + O* → Ir(cyclo[CCHCHCHCH])(CO)2* + OH*", "abbreviations": {"Cp": "cyclopentadienyl, C5H5"}, "face": "Ir(211)", "about": "Part of a network of reactions for the thermal atomic layer deposition of Ir on itself. The slab was cut from the crystal at rev-vdW-DF2's lattice (a = 3.859 Å), and is 8.5 Å thick, with its lowest 50% of atoms held. It has (111) terraces three atoms wide, between (100) steps. In rev-vdW-DF2's tests of this slab with Cl, CO and an adatom, a finer k-mesh than the energies' moved an energy of adsorption by up to 0.008 eV (0.4%), a wider cell (where the site was the same) by 0.009 eV (0.5%), and more held layers by 0.02 eV (1.2%), where the percentages are of those energies' mean size.", "method": "Plane-wave PAW DFT in our DFT code. rev-vdW-DF2 made the structures and vibrations, from starts that learned potentials proposed, and r²SCAN+rVV10, optB88-vdW and RPBE are single points on those structures. optB88-vdW is close kin to rev-vdW-DF2, so their agreement shows little, and RPBE has no dispersion, so it binds large fragments too weakly. A star marks what is adsorbed. Each fragment is alone in its cell on a clean face, where a film that grows is crowded and rough. Energies are electronic, with no zero-point energy unless they say so. The slab is Ir120, with its lowest 60 atoms held, in a cell of 1.82 nm² by 25 Å, with a dipole correction. Its k-mesh is 2×2 shifted for structures and 2×2 shifted for energies, which are extrapolated from a Gaussian smearing of 0.2 eV. Each energy had a search for lower electronic states. rev-vdW-DF2's also tested for a magnet, and the other methods have spin only where it found one. Wavenumbers are with the slab held still, so by the reduced mass the stretch of a bond to one of its atoms is too low, by up to about half where that atom is much the lighter. Reactants and products are each at their lowest found, and apart, from runs that aren't among those timed here. For a metal complex that any cycle doses, a whole silane, H2, O2, O3 and N2O, that is only among the forms in which it lands from the gas. Atoms count as bonded within 1.22 times the sum of their covalent radii plus 0.1 Å, and hollows of different stacking aren't told apart.", "search": "The learned potential PET-MAD began 18 scans and 40 guesses with the bonds half made, and refined the lowest, which it also tried at 24 other places. Another learned potential climbed from 32 copies of the lowest tops. DFT tried 2 of the lowest paths, and a lower one may exist. Moves between sites and conformers are taken to be faster than the step. One calculator jumped between all these structures, which is the likely cause of any warning on its trajectory's energy.", "known_errors": ["Against 15 barriers of small molecules on Ru, Rh, Ir and NiAl, derived from measurements (three are those of functionals that match molecular beams, one of them RPBE), the mean absolute error was 0.41 eV (46% of the mean size) in rev-vdW-DF2, 0.50 (55%) in r²SCAN+rVV10, 0.35 (39%) in optB88-vdW and 0.16 (18%) in RPBE. On average rev-vdW-DF2 put the 7 from the gas 0.56 eV (77%) too low, the 5 splittings on the surface 0.29 eV (31%) too low and the 3 recombinations 0.28 eV (22%) too high. In rev-vdW-DF2, 29 differences between them of over 0.2 eV (0.87 on average) were 58% off, and 86% had the right sign. So rev-vdW-DF2 missed our pass mark (0.2 eV and 25%, with differences under 50% off and 85% right in sign). RPBE met it. Trends between faces are barely tested. No measured case had a halogen, a precursor or a large ligand, or was on Mo or a silicide.", "In all 26 whole reactions that were checked against tabulated enthalpies (of metal halides, carbonyls and RuO₄), all four methods put the way from the gaseous precursor to the film too far uphill, by a mean 1.6 to 1.9 eV a molecule (47% to 57% of the mean size). Their spread doesn't show this error, and how it's shared among the steps is unknown.", "A random 162 steps were searched again on PET-MAD alone, about three times as hard and from another seed. In rev-vdW-DF2 its top was over 0.1 eV lower (about 14% of a typical barrier) in 24, and that much higher in 11. Only 10 of the lower ones were converged saddles that lead to the products, and those were at most 0.5 eV lower.", "As a test of the program alone, VASP made r²SCAN+rVV10 single points on the same structures for 1099 steps of smaller fragments without spin. Its barriers differed from our DFT code's by a mean 0.004 eV (0.6% of their mean size), and by at most 0.03."], "outcome": "The top is a saddle that was converged on DFT's forces, with a negative curvature along its mode. DFT relaxations from its two sides gave the structures before and after it. Those could stop at 0.05 eV/Å, so either may be a shelf and no true minimum.", "top_above_the_reactants_eV": {"rev-vdW-DF2": 2.16, "r²SCAN+rVV10": 2.21, "optB88-vdW": 2.23, "RPBE": 2.41, "range": "0.25 eV, 11% of their mean size (0.07 eV without RPBE)"}, "reaction_energy_eV": {"rev-vdW-DF2": -0.47, "r²SCAN+rVV10": -0.57, "optB88-vdW": -0.39, "RPBE": -0.53, "range": "0.18 eV, 37% of their mean size (0.18 eV without RPBE)", "signs": "agree"}, "rates": {"about": "By transition-state theory, at kT/h over the highest in free energy of the top and the two sides, with no tunnelling, diffusion or count of equivalent paths. Where two fragments meet, a constant is per site, and is to be multiplied by both coverages. The adsorbate's atoms vibrate harmonically on a rigid slab, with imaginary modes and those under 50 cm⁻¹ raised to that, which understates the entropy of what is loosely bound.", "°C": [200, 300, 400], "forward": {"rev-vdW-DF2_zero_point_change_to_the_top_eV": -0.17, "rev-vdW-DF2_prefactor_over_the_top_at_300_°C_per_s": "5.8e+12", "log10_rate_constant_per_s": {"rev-vdW-DF2": [-8.4, -4.7, -2.0], "r²SCAN+rVV10": [-9.0, -5.2, -2.4], "optB88-vdW": [-9.2, -5.3, -2.6], "RPBE": [-11.2, -6.9, -4.0], "range": [2.8, 2.2, 2.0], "range_without_RPBE": [0.8, 0.6, 0.6]}}, "backward": {"rev-vdW-DF2_zero_point_change_to_the_top_eV": -0.17, "rev-vdW-DF2_prefactor_over_the_top_at_300_°C_per_s": "1.5e+12", "log10_rate_constant_per_s": {"rev-vdW-DF2": [-13.9, -9.3, -6.1], "r²SCAN+rVV10": [-15.7, -10.8, -7.4], "optB88-vdW": [-13.9, -9.4, -6.1], "RPBE": [-17.4, -12.2, -8.6], "range": [3.5, 2.9, 2.5], "range_without_RPBE": [1.8, 1.5, 1.3]}}}, "in_rev-vdW-DF2": {"apart": {"IrCp(CO)2*": "Ir to 5 Ir; C to 1 Ir (×5)", "O*": "O to 2 Ir", "Ir(cyclo[CCHCHCHCH])(CO)2*": "Ir to 5 Ir; C to 1 Ir (×6)", "OH*": "O to 2 Ir"}, "along_the_path": {"before": {"eV_against_the_top_on_the_structures_mesh": -1.17, "parting_C8–H9_Å": 1.1, "forming_H9–O16_Å": 2.09, "bonded": "Ir to 5 Ir; C to 1 Ir (×5); O to 2 Ir"}, "top": {"eV_against_the_top_on_the_structures_mesh": 0.0, "parting_C8–H9_Å": 1.59, "forming_H9–O16_Å": 1.11, "bonded": "Ir to 5 Ir; C to 1 Ir (×5); O to 2 Ir"}, "after": {"eV_against_the_top_on_the_structures_mesh": -0.23, "parting_C8–H9_Å": 2.39, "forming_H9–O16_Å": 0.98, "bonded": "Ir to 5 Ir; C to 1 Ir (×5); O to 2 Ir"}}, "at_the_top": {"bonds_to_the_slab_Å": {"Ir1–Ir(s)": [2.67, 2.69, 2.74, 2.83, 2.98], "C2–Ir(s)": [2.22], "C4–Ir(s)": [2.24], "C6–Ir(s)": [2.17], "C8–Ir(s)": [2.0], "C12–Ir(s)": [2.02], "O16–Ir(s)": [2.06, 2.08]}, "own_bonds_Å": {"C2–C4": 1.44, "C4–C6": 1.49, "C6–C8": 1.52, "Ir1–C10": 2.24, "C2–C10": 1.54, "C8–C10": 1.51, "Ir1–C12": 2.08, "C12–O13": 1.18, "Ir1–C14": 1.86, "C14–O15": 1.16}, "bader_charge_e": -0.88, "bader_charges_e": {"Ir1": 0.37, "C2": -0.08, "C4": -0.1, "C6": -0.11, "C8": -0.25, "C10": -0.09, "C12": 0.8, "O13": -1.07, "C14": 0.95, "O15": -1.1, "O16": -0.9}, "work_function_eV": {"clean": 5.53, "with_it": 5.38}, "d_band_centre_of_the_bonded_atoms_when_clean_eV": -2.08, "largest_move_of_a_slab_atom_Å": 0.17, "wavenumbers_cm-1": "853i 53 60 71 80 107 129 165 209 220 249 281 319 341 372 375 400 430 457 483 494 506 518 566 664 696 722 801 818 866 891 919 932 997 1025 1027 1053 1117 1142 1248 1288 1421 1791 1985 2891 2982 3061 3088", "structure_Å": "Ir1 0.00 0.00 0.94; C2 2.78 1.51 2.01; H3 3.22 0.67 2.56; C4 3.31 2.84 2.13; H5 4.18 3.10 2.73; C6 2.26 3.83 1.77; H7 2.05 4.67 2.45; C8 1.12 2.97 1.27; H9 -0.39 3.46 1.11; C10 1.24 1.60 1.89; H11 0.83 1.58 2.92; C12 -1.62 0.91 1.87; O13 -1.84 1.35 2.94; C14 0.53 -1.16 2.28; O15 0.88 -1.91 3.10; O16 -1.29 3.95 0.67; Ir(s) -0.38 1.21 -1.44; Ir(s) 0.18 -1.49 -1.36; Ir(s) 2.08 0.25 -0.73; Ir(s) -2.60 0.74 0.11; Ir(s) -2.05 -1.95 0.02; Ir(s) 3.87 1.98 0.14; Ir(s) 3.29 4.75 0.09; Ir(s) 1.50 2.97 -0.70; Ir(s) -0.87 3.90 -1.36; Ir(s) -3.20 3.42 0.05"}}, "notes": ["Whatever has over nine atoms other than H is in a wider cell than the rest. Each energy is taken against its own cell's clean slab."], "doubts": ["Some of these results are doubtful; see the notes after them."], "notes_on_the_results": {"doubts": ["IrCp(CO)2* has a ring that lies on the slab, and holds its Ir by only one carbon, so it's well on the way to splitting.", "IrCp(CO)2* has a pose 0.35 eV lower in rev-vdW-DF2 that counts as broken, though its Ir–C distance is only 2.79 Å, so its energy depends on where a bond is taken to end.", "Ir(cyclo[CCHCHCHCH])(CO)2* has a ring that lies on the slab, and holds its Ir by only one carbon, so it's well on the way to splitting."]}, "run_times": ["a search for a fragment's poses with the learned potential PET-MAD (135 atoms): 1,987 s on 16 vCPUs (AMD EPYC).", "a search for a step's saddles with the learned potential PET-MAD (136 atoms): 1,251 s on 16 vCPUs (AMD EPYC).", "rev-vdW-DF2 search for a saddle and its ends in our DFT code, with the learned potential PET-MAD choosing the steps, 2 runs (136 atoms): 872 to 2,092 s each on 16 vCPUs (AMD EPYC).", "rev-vdW-DF2 relaxation of a slab in our DFT code (120 atoms): 117 s on 16 vCPUs (AMD EPYC).", "rev-vdW-DF2 single point on a slab in our DFT code, with a search for lower electronic states, 3 runs (120 to 136 atoms): 74 to 692 s each on 16 vCPUs (AMD EPYC, Intel Xeon).", "r²SCAN+rVV10 single point on a slab in our DFT code, with a search for lower electronic states, 2 runs (120 to 136 atoms): 294 to 403 s each on 16 vCPUs (AMD EPYC).", "optB88-vdW single point on a slab in our DFT code, with a search for lower electronic states, 2 runs (120 to 136 atoms): 93 to 106 s each on 16 vCPUs (AMD EPYC).", "RPBE single point on a slab in our DFT code, with a search for lower electronic states, 2 runs (120 to 136 atoms): 81 to 112 s each on 16 vCPUs (AMD EPYC, Intel Xeon).", "searches for saddles and their ends with a learned potential, and not DFT (136 atoms): 33 s on one shared H100.", "rev-vdW-DF2 force constants of an adsorbate by finite differences in our DFT code, 3 runs (136 atoms): 1,374 to 3,392 s each on 16 vCPUs (AMD EPYC, Intel Xeon)."]}